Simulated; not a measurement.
{"material": "amorphous SiO₂/largely crystalline HfO₂ with an oxide layer of 50% Sr and 50% Y", "family": "dipole layers between amorphous silica and largely crystalline hafnia", "design": {"dopant": "Sr", "codopant": "Y", "share": 50}, "added_cations_1e14_per_cm2": {"Sr": 3.63, "Y": 3.63}, "method": "Learned potentials made this structure. NEP89 quenched the two films, and PET-MAD relaxed them, and then, with every mass set to 25 u, melted the middle of the stack at 5000 K, held it at 3200 K for 4.5 ps, cooled it to 1400 K in 9 ps and then to 100 K, and relaxed it. r²SCAN at 500 eV (PAW, Γ point, dipole correction) then relaxed it for up to 12 steps, towards 0.12 eV/Å. Atoms tagged 0 stayed where the potentials put them, and those tagged 2 moved as one body. The undoped stacks' and crystalline oxides' values were calculated beforehand in the DFT code, with the same PAW files. A threshold shift is the vacuum step of a blank, which is the same stack with a layer of HfO₂, less this stack's.", "check_against_measurements": "This method missed its check: for six elements, differences between mean shifts were 0.32 V off, where 0.25 was allowed and predicting no change gives 0.44. That supports a large change's direction, and not its size. The other quantities are unchecked. Measured with Sr alone, in other stacks: the most negative of five caps of unknown dose (Kirsch et al., Applied Physics Letters, 2008), whose shifts were 0.25 to 0.6 V in size (Sivasubramani et al., VLSI Symposium 2007). Measured with Y alone, in other stacks: −0.14 V for 0.1 nm of its oxide, and −0.22 V for 0.7 nm (Zheng et al., IEEE Transactions on Electron Devices, 2022).", "limits": "There is no silicon channel, gate metal or fixed charge, and the layer was put at the interface by hand. The potentials have no explicit long-range electrostatics. PET-MAD's energies favour large dipoles more than r²SCAN's do, so it probably exaggerates differences between layers. The slab's free faces can set its gap. The melt's height is fixed by an assumed volume for each oxide, which the added thickness mostly repeats.", "note": "This is one small glass. Its step scatters from glass to glass by 0.6 to 1.2 V, depending on the layer, so only the mean of many is a prediction. A state's shares are as the DFT code divides it among the atoms, and another division would give other shares.", "zero_of_the_shifts": "The blank only adds HfO₂ to HfO₂, which should shift nothing, yet its vacuum step lies 0.26 ± 0.05 V from that of the stack with no layer, for an unknown cause. So the zero of these shifts is unsure by about that much, and those from the blank were mostly more negative than the measured ones.", "threshold_shift_of_all_cells_V": {"mean": -0.611, "standard_error": 0.078, "cells": 128, "mean_from_the_stack_with_no_layer": -0.346}, "r2SCAN": {"vacuum_step_hafnia_less_silica_eV": -0.695, "slab_gap_eV": 4.328, "highest_filled_state_shares": {"O": 0.95, "Si": 0.0, "Hf": 0.04, "Sr": 0.0, "Y": 0.0}, "lowest_empty_state_shares": {"O": 0.64, "Si": 0.09, "Hf": 0.13, "Sr": 0.09, "Y": 0.05}, "threshold_shift_V": -0.875, "largest_force_left_eV_per_angstrom": 0.119, "dopants": {"Sr": {"effective_coordination_number": 4.46, "oxygen_bond_angstrom": 2.504, "share_of_its_oxygens_on_Si": 0.65, "share_of_its_oxygens_on_Hf": 0.4}, "Y": {"effective_coordination_number": 4.74, "oxygen_bond_angstrom": 2.225, "share_of_its_oxygens_on_Si": 0.58, "share_of_its_oxygens_on_Hf": 0.53}}, "Si_O_Si_bridges": 40, "oxygens_on_one_Si": 16, "O_O_bonds": 0}, "structure_from_the_learned_potentials": {"cell_angstrom": [10.5, 10.5, 29.0], "elements": "O Si Si O O Si Si O O Si O O O O O O Si Si O O O O O Si O O O O O Si O O Si Si Si O O O O O Si O Si O O Si O Si O O O O O O Si Si Si O Si O Si O O O O O Si Si Si O O O O O O O Hf O O Hf Hf O Hf O Hf O O Hf O O O Hf O O Hf O Hf O O Hf O O O O Hf O O O Hf Hf O O O Hf O Hf O Hf O O O Hf O Hf O Hf O O O Hf O O Hf O O Hf O Hf O O O Hf O O O O Sr O O Sr O O O O O Sr Sr Y Y Y Y O", "tags": "011101101001001000001100111100000101100011010011010001100011010011011000122121121211212112122221111211222212211222212111211221121211122122112122111111111111111111", "positions_angstrom": [[3.617, 1.126, 7.273], [9.727, 8.462, 12.63], [4.65, 9.735, 11.905], [4.905, 0.72, 11.333], [2.63, 7.328, 5.446], [6.082, 7.537, 16.505], [1.29, 1.832, 10.702], [6.095, 4.151, 5.683], [6.4, 8.032, 18.125], [1.507, 3.139, 6.069], [9.418, 0.23, 5.9], [2.142, 8.149, 10.027], [2.141, 4.634, 5.83], [0.182, 6.115, 5.892], [5.922, 2.889, 10.085], [10.441, 2.784, 5.737], [6.279, 2.517, 5.874], [1.749, 6.162, 6.222], [7.219, 9.412, 6.752], [8.988, 1.961, 7.823], [0.563, 8.96, 11.853], [9.236, 9.759, 13.476], [2.459, 2.173, 5.172], [8.832, 9.543, 6.853], [4.565, 7.043, 16.525], [4.766, 0.589, 15.091], [9.571, 2.644, 13.027], [2.117, 6.899, 12.417], [9.32, 8.074, 6.457], [2.61, 7.685, 8.542], [4.846, 8.746, 6.213], [6.202, 2.205, 7.472], [6.778, 5.261, 6.674], [6.042, 10.173, 14.626], [9.443, 6.507, 6.828], [0.27, 1.168, 9.649], [5.671, 9.565, 13.148], [1.699, 2.822, 7.664], [9.465, 6.393, 8.46], [7.808, 2.2, 5.422], [1.15, 6.293, 13.687], [6.067, 6.219, 10.429], [3.26, 8.761, 5.99], [9.095, 4.819, 11.646], [5.09, 1.649, 5.157], [9.194, 1.832, 6.198], [2.711, 1.948, 9.841], [2.025, 8.383, 11.639], [9.324, 9.931, 8.351], [0.814, 3.432, 10.981], [3.969, 6.852, 8.856], [2.619, 8.9, 7.467], [6.53, 4.688, 8.174], [1.313, 6.134, 20.206], [5.355, 2.334, 11.551], [3.077, 2.262, 8.3], [6.088, 8.315, 7.119], [6.265, 6.781, 6.629], [10.268, 3.888, 12.203], [8.656, 7.904, 11.602], [3.602, 1.123, 5.642], [1.404, 1.167, 12.098], [8.343, 5.433, 6.329], [1.749, 6.509, 7.83], [4.801, 8.477, 10.919], [10.29, 7.264, 13.663], [5.746, 3.326, 8.551], [9.294, 0.904, 9.04], [5.241, 7.402, 9.802], [5.972, 8.356, 8.752], [3.092, 10.142, 5.139], [4.138, 3.494, 8.4], [2.838, 2.501, 16.144], [0.205, 7.903, 21.837], [0.254, 9.655, 23.792], [6.612, 9.645, 20.203], [1.62, 9.653, 22.317], [6.47, 3.015, 16.269], [6.694, 4.443, 18.386], [6.869, 2.646, 22.336], [7.919, 6.09, 18.514], [5.458, 0.901, 21.847], [9.352, 0.475, 15.382], [6.53, 2.631, 20.192], [9.46, 4.397, 23.428], [9.341, 6.062, 20.01], [8.313, 9.65, 23.857], [0.096, 0.98, 19.787], [4.146, 9.504, 19.594], [7.98, 4.396, 22.049], [8.671, 9.77, 16.674], [6.869, 6.147, 22.335], [3.056, 9.651, 23.851], [8.314, 6.15, 23.857], [1.62, 2.652, 22.314], [6.227, 8.894, 15.607], [5.179, 7.819, 19.827], [7.331, 6.512, 16.384], [9.04, 2.236, 16.26], [6.872, 9.648, 22.331], [1.349, 9.581, 20.138], [1.464, 7.79, 17.999], [5.499, 2.646, 23.808], [5.453, 4.396, 21.849], [1.619, 6.153, 22.317], [2.735, 7.903, 22.033], [3.998, 2.622, 19.942], [7.983, 7.898, 22.044], [9.459, 7.899, 23.427], [7.919, 2.847, 17.85], [9.356, 2.495, 19.358], [5.454, 7.892, 21.848], [8.313, 2.646, 23.861], [9.461, 0.9, 23.426], [5.5, 6.145, 23.808], [0.178, 7.743, 19.709], [0.203, 4.402, 21.836], [2.563, 2.711, 18.412], [0.672, 10.259, 15.508], [1.439, 4.368, 18.151], [0.256, 2.652, 23.793], [0.027, 4.431, 19.615], [1.322, 2.724, 20.2], [4.202, 4.4, 23.429], [5.498, 9.649, 23.798], [5.175, 4.333, 19.659], [9.109, 7.806, 18.302], [2.737, 0.901, 22.031], [6.921, 0.929, 18.23], [4.202, 7.899, 23.429], [6.614, 6.247, 20.194], [1.339, 1.035, 18.219], [5.392, 0.97, 19.723], [2.733, 4.405, 22.033], [0.255, 6.15, 23.794], [4.722, 2.126, 16.429], [0.208, 0.906, 21.835], [4.203, 0.899, 23.428], [1.7, 6.351, 15.183], [9.355, 9.929, 19.68], [7.986, 0.899, 22.041], [7.862, 9.579, 18.492], [3.056, 2.652, 23.844], [3.056, 6.153, 23.849], [4.149, 1.04, 17.997], [4.136, 3.967, 17.815], [10.292, 7.901, 16.131], [4.121, 6.207, 19.332], [6.628, 2.366, 12.548], [7.69, 3.667, 14.399], [8.23, 0.965, 10.213], [7.363, 0.603, 14.502], [0.767, 4.783, 13.188], [9.163, 4.606, 17.937], [3.081, 9.435, 12.347], [2.314, 0.959, 14.188], [3.073, 4.73, 10.804], [2.522, 9.736, 18.241], [8.295, 6.255, 10.274], [2.872, 5.939, 17.335], [8.261, 0.966, 12.278], [4.151, 3.218, 12.093]]}, "structure_after_r2SCAN": {"cell_angstrom": [10.5, 10.5, 29.0], "elements": "O Si Si O O Si Si O O Si O O O O O O Si Si O O O O O Si O O O O O Si O O Si Si Si O O O O O Si O Si O O Si O Si O O O O O O Si Si Si O Si O Si O O O O O Si Si Si O O O O O O O Hf O O Hf Hf O Hf O Hf O O Hf O O O Hf O O Hf O Hf O O Hf O O O O Hf O O O Hf Hf O O O Hf O Hf O Hf O O O Hf O Hf O Hf O O O Hf O O Hf O O Hf O Hf O O O Hf O O O O Sr O O Sr O O O O O Sr Sr Y Y Y Y O", "tags": "011101101001001000001100111100000101100011010011010001100011010011011000122121121211212112122221111211222212211222212111211221121211122122112122111111111111111111", "positions_angstrom": [[3.617, 1.126, 7.273], [9.678, 8.444, 12.537], [4.64, 9.748, 11.866], [4.862, 0.731, 11.272], [2.63, 7.328, 5.446], [5.942, 7.57, 16.314], [1.264, 1.806, 10.649], [6.095, 4.151, 5.683], [6.254, 8.03, 17.929], [1.507, 3.139, 6.069], [9.418, 0.23, 5.9], [2.142, 8.161, 10.011], [2.141, 4.634, 5.83], [0.182, 6.115, 5.892], [5.932, 2.882, 10.069], [10.441, 2.784, 5.737], [6.279, 2.517, 5.874], [1.749, 6.162, 6.222], [7.219, 9.412, 6.752], [8.988, 1.961, 7.823], [0.534, 8.94, 11.801], [9.21, 9.715, 13.429], [2.459, 2.173, 5.172], [8.832, 9.543, 6.853], [4.41, 7.131, 16.277], [4.753, 0.677, 14.943], [9.547, 2.593, 12.978], [2.086, 6.893, 12.365], [9.32, 8.074, 6.457], [2.61, 7.685, 8.542], [4.846, 8.746, 6.213], [6.202, 2.205, 7.472], [6.778, 5.261, 6.674], [6.036, 10.26, 14.542], [9.443, 6.507, 6.828], [0.286, 1.138, 9.572], [5.717, 9.614, 13.061], [1.699, 2.822, 7.664], [9.465, 6.393, 8.46], [7.808, 2.2, 5.422], [1.087, 6.273, 13.589], [6.044, 6.209, 10.434], [3.26, 8.761, 5.99], [9.048, 4.78, 11.635], [5.09, 1.649, 5.157], [9.194, 1.832, 6.198], [2.706, 1.943, 9.83], [2.006, 8.389, 11.618], [9.324, 9.931, 8.351], [0.761, 3.396, 10.92], [3.969, 6.852, 8.856], [2.619, 8.9, 7.467], [6.53, 4.688, 8.174], [1.13, 6.194, 19.956], [5.322, 2.338, 11.515], [3.077, 2.262, 8.3], [6.088, 8.315, 7.119], [6.265, 6.781, 6.629], [10.235, 3.836, 12.157], [8.6, 7.913, 11.502], [3.602, 1.123, 5.642], [1.353, 1.117, 12.029], [8.343, 5.433, 6.329], [1.749, 6.509, 7.83], [4.791, 8.483, 10.896], [10.205, 7.197, 13.524], [5.746, 3.326, 8.551], [9.291, 0.9, 9.025], [5.238, 7.4, 9.799], [5.972, 8.356, 8.752], [3.092, 10.142, 5.139], [4.138, 3.494, 8.4], [2.742, 2.589, 15.864], [-0.009, 7.962, 21.595], [0.04, 9.713, 23.55], [6.395, 9.705, 19.96], [1.406, 9.712, 22.075], [6.384, 3.111, 16.02], [6.548, 4.484, 18.189], [6.655, 2.705, 22.094], [7.748, 6.144, 18.313], [5.243, 0.96, 21.605], [9.395, 0.604, 15.256], [6.332, 2.671, 19.957], [9.246, 4.456, 23.186], [9.16, 6.12, 19.787], [8.098, 9.709, 23.616], [-0.093, 1.033, 19.552], [3.947, 9.531, 19.256], [7.766, 4.455, 21.807], [8.696, 9.962, 16.58], [6.655, 6.206, 22.093], [2.841, 9.71, 23.61], [8.1, 6.209, 23.615], [1.406, 2.711, 22.073], [6.194, 8.992, 15.535], [4.983, 7.873, 19.592], [7.174, 6.534, 16.15], [8.992, 2.358, 16.08], [6.658, 9.707, 22.089], [1.147, 9.654, 19.871], [1.278, 7.841, 17.766], [5.285, 2.705, 23.566], [5.239, 4.454, 21.607], [1.404, 6.212, 22.075], [2.521, 7.962, 21.791], [3.805, 2.689, 19.73], [7.769, 7.957, 21.802], [9.245, 7.958, 23.185], [7.778, 2.911, 17.627], [9.174, 2.555, 19.143], [5.24, 7.951, 21.607], [8.099, 2.705, 23.619], [9.247, 0.958, 23.184], [5.285, 6.203, 23.566], [-0.0, 7.805, 19.472], [-0.011, 4.46, 21.594], [2.392, 2.761, 18.185], [0.693, 10.286, 15.427], [1.294, 4.42, 17.916], [0.042, 2.711, 23.551], [-0.141, 4.491, 19.369], [1.135, 2.778, 19.958], [3.988, 4.459, 23.188], [5.284, 9.707, 23.556], [5.011, 4.386, 19.437], [8.925, 7.876, 18.083], [2.523, 0.959, 21.789], [6.72, 0.995, 17.978], [3.988, 7.958, 23.188], [6.421, 6.3, 19.968], [1.145, 1.12, 17.971], [5.191, 1.019, 19.478], [2.519, 4.464, 21.792], [0.041, 6.209, 23.552], [4.612, 2.27, 16.248], [-0.006, 0.965, 21.594], [3.989, 0.958, 23.186], [1.602, 6.372, 15.085], [9.124, 10.01, 19.495], [7.772, 0.958, 21.799], [7.678, 9.641, 18.271], [2.842, 2.71, 23.602], [2.842, 6.212, 23.607], [3.95, 1.131, 17.764], [4.01, 4.001, 17.585], [10.126, 7.978, 15.935], [3.947, 6.252, 19.097], [6.583, 2.37, 12.516], [7.662, 3.841, 14.24], [8.225, 0.988, 10.185], [7.385, 0.634, 14.436], [0.756, 4.753, 13.094], [9.009, 4.678, 17.707], [3.075, 9.429, 12.323], [2.33, 0.943, 14.074], [2.999, 4.735, 10.774], [2.296, 9.807, 17.921], [8.268, 6.216, 10.242], [2.708, 6.01, 17.144], [8.187, 0.936, 12.248], [4.109, 3.224, 12.024]]}, "run_times": ["melt and quench of 2 cells with the learned potential PET-MAD, 64 runs (162 atoms): 1,998 to 7,492 s each on 4 vCPUs (AMD EPYC, Intel Xeon).", "r²SCAN relaxation, 128 runs (162 atoms): 122 to 1,138 s each on 16 vCPUs (AMD EPYC, Intel Xeon).", "HSE06 single point, 4 runs (162 atoms): 464 to 1,174 s each on 16 vCPUs (AMD EPYC, Intel Xeon)."]}